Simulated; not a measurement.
{"material": "amorphous Si₀.₆Sr₀.₄O₁.₆ on GaN", "family": "amorphous insulators on GaN and silicon carbide", "design": {"channel": "GaN", "host": "Si", "guest": "Sr", "share": 0.4, "nitrogen": 0}, "what": "one cell of amorphous Si₀.₆Sr₀.₄O₁.₆", "formula": "Sr17O69Si26", "method": "Quenched from the melt with the learned potential PET-MAD, which also gave the vibrations, and relaxed with its cell in r²SCAN (our DFT code). The gap with vibrations is from one snapshot, so its difference from the gap at rest is noisy. A gap is at Γ. It passes over one filled level for every 20 anions, and up to as many empty ones that are spread over fewer than ten atoms. The optical permittivity is from r²SCAN in VASP.", "check_against_measurements": {"summary": "Barriers for holes were compared with 18 photoemission values from three groups, mostly of simple oxides on GaN. A change of insulator within one group's values was 0.63 eV off, against 1.03 eV for predicting no change, but among the metal oxides alone it was hardly better than predicting no change. Barriers for electrons failed the same check (1.6 eV off, no better than no change), and oxynitrides, the interface's own dipole and the other properties are unchecked.", "properties": {"barrier for holes": {"bar": "missed, with an error in a change of 0.63 eV, where 0.5 was allowed and predicting no change gives 1.03", "least_change_taken_as_resolved": "0.65 eV"}}, "failed": {"barrier for electrons": "an error in a change of 1.63 eV, against a bar of 0.50 and 1.60 for predicting no change"}}, "known_limit": "Against 12 measured cases on GaN and SiC, ten of this method's conduction edges were within about 0.8 eV, as often high as low. MgO's was about 3 eV too low, and that of an oxide of Al and Ti 1.5 eV too high. So a change in the barrier for electrons between insulators was no better than predicting none.", "caveats": ["By our own rule, a cell is partly crystallised if its cations' strongest Bragg peak is over half a perfect crystal's. Glassy ones have 0.15 to 0.4 of it, and some lie between.", "The hybrid's gaps of these glasses can miss those of real films by about 2 eV either way. Silica's is 9.9 eV against a measured 8.9 (Afanas'ev and Stesmans, 2000), and MgO's barriers on GaN are 2.3 eV for holes and 0.1 for electrons, against a measured 1.2 and 2.8 (Supardan and colleagues, 2019)."], "quench_ps": 13.8, "partly_crystallised": false, "density_g_cm3": 3.268, "optical_permittivity_zz": 2.531, "gap_ev": {"r2scan": 4.618, "hse06": 5.656, "dielectric_dependent_pbe0": 7.743, "dielectric_dependent_pbe0_with_vibrations": 7.593}, "cations": {"Si": {"anions_around": 4.038, "median_bond_angstrom": 1.632}, "Sr": {"anions_around": 6.588, "median_bond_angstrom": 2.593}}, "largest_force_left_ev_angstrom": 0.053, "structure_from_learned_potential": {"lattice_angstrom": [[12.008, 0.0, 0.0], [0.0, 12.008, 0.0], [0.0, 0.0, 12.008]], "sites_fractional": [["O", 0.882, 0.9904, 0.0349], ["O", 0.203, 0.2988, 0.4787], ["O", 0.8433, 0.6619, 0.2288], ["O", 0.4906, 0.5361, 0.1579], ["Si", 0.4878, 0.119, 0.5042], ["Si", 0.6931, 0.8646, 0.5631], ["Si", 0.7115, 0.6418, 0.2328], ["Si", 0.5629, 0.6051, 0.8238], ["O", 0.2595, 0.4826, 0.0528], ["O", 0.9675, 0.0351, 0.4965], ["O", 0.5173, 0.0842, 0.6248], ["Si", 0.1565, 0.8545, 0.6613], ["O", 0.4168, 0.2413, 0.4929], ["O", 0.0507, 0.297, 0.3114], ["O", 0.5198, 0.9028, 0.8407], ["Sr", 0.2701, 0.6675, 0.1846], ["Si", 0.5302, 0.6399, 0.0728], ["O", 0.8828, 0.2634, 0.1102], ["O", 0.0211, 0.8, 0.6674], ["Si", 0.8228, 0.991, 0.915], ["O", 0.732, 0.8901, 0.9032], ["Si", 0.3065, 0.2904, 0.7943], ["O", 0.5908, 0.4104, 0.5514], ["Si", 0.9768, 0.6305, 0.2391], ["O", 0.2398, 0.8487, 0.0721], ["O", 0.1727, 0.4791, 0.3573], ["Si", 0.1977, 0.4846, 0.9333], ["O", 0.6326, 0.4973, 0.7778], ["O", 0.9037, 0.941, 0.3119], ["O", 0.8084, 0.1298, 0.3672], ["O", 0.1236, 0.9271, 0.778], ["O", 0.2838, 0.306, 0.6636], ["O", 0.2584, 0.7736, 0.6838], ["Si", 0.7171, 0.4297, 0.508], ["O", 0.0565, 0.7289, 0.1994], ["O", 0.753, 0.7393, 0.5474], ["O", 0.73, 0.2995, 0.758], ["O", 0.6455, 0.3463, 0.9467], ["O", 0.8318, 0.4543, 0.8737], ["Si", 0.3219, 0.322, 0.5381], ["Sr", 0.9612, 0.5802, 0.9554], ["Sr", 0.4219, 0.1864, 0.2771], ["O", 0.6439, 0.7137, 0.8094], ["Sr", 0.968, 0.1007, 0.1906], ["O", 0.6502, 0.6842, 0.1211], ["O", 0.9134, 0.9662, 0.809], ["O", 0.7363, 0.3346, 0.4094], ["O", 0.58, 0.8125, 0.5052], ["Sr", 0.6952, 0.1988, 0.0703], ["O", 0.7572, 0.9564, 0.4903], ["Sr", 0.3459, 0.8063, 0.8907], ["Si", 0.7098, 0.4058, 0.8461], ["Sr", 0.9118, 0.6143, 0.5882], ["O", 0.9421, 0.2478, 0.6985], ["O", 0.0818, 0.4131, 0.9397], ["O", 0.0859, 0.1355, 0.9972], ["O", 0.2037, 0.2029, 0.8241], ["Sr", 0.3691, 0.8498, 0.4746], ["Si", 0.2582, 0.9293, 0.1791], ["O", 0.4204, 0.0386, 0.4233], ["Sr", 0.0819, 0.12, 0.6244], ["Si", 0.1699, 0.3416, 0.3527], ["O", 0.7308, 0.5568, 0.47], ["Si", 0.6444, 0.6829, 0.472], ["O", 0.355, 0.028, 0.1511], ["O", 0.9925, 0.5208, 0.1632], ["O", 0.7617, 0.197, 0.5734], ["Sr", 0.8753, 0.3845, 0.2576], ["O", 0.4314, 0.7239, 0.0632], ["O", 0.2935, 0.2078, 0.0327], ["O", 0.5583, 0.3253, 0.1849], ["Si", 0.6378, 0.8498, 0.8143], ["Si", 0.4967, 0.4834, 0.4856], ["O", 0.5969, 0.1618, 0.4251], ["O", 0.9972, 0.6086, 0.376], ["Si", 0.7232, 0.2003, 0.4448], ["O", 0.6524, 0.7008, 0.3373], ["O", 0.6892, 0.5042, 0.2384], ["O", 0.1745, 0.6041, 0.8795], ["Si", 0.5628, 0.4482, 0.234], ["Si", 0.2057, 0.1393, 0.9445], ["Sr", 0.5748, 0.1174, 0.8066], ["Si", 0.8216, 0.2827, 0.6606], ["Si", 0.3789, 0.0933, 0.0343], ["Si", 0.9988, 0.8625, 0.7923], ["O", 0.5037, 0.4512, 0.3557], ["O", 0.2947, 0.8577, 0.286], ["O", 0.8192, 0.4077, 0.5951], ["Sr", 0.039, 0.8702, 0.0591], ["Si", 0.1274, 0.5848, 0.4315], ["O", 0.1782, 0.9324, 0.556], ["O", 0.1393, 0.9899, 0.2064], ["Sr", 0.9337, 0.2624, 0.9083], ["O", 0.7662, 0.1111, 0.8957], ["O", 0.9838, 0.773, 0.888], ["O", 0.1017, 0.5572, 0.5597], ["O", 0.5554, 0.5726, 0.9581], ["Si", 0.8637, 0.0079, 0.4191], ["Sr", 0.2659, 0.5766, 0.6934], ["O", 0.2058, 0.6894, 0.4087], ["O", 0.3723, 0.4507, 0.5308], ["O", 0.5255, 0.614, 0.5033], ["Sr", 0.1285, 0.3337, 0.1176], ["O", 0.5042, 0.1288, 0.0251], ["O", 0.441, 0.6262, 0.779], ["Sr", 0.0905, 0.8732, 0.3729], ["Sr", 0.4518, 0.3766, 0.9969], ["O", 0.4252, 0.2524, 0.831], ["O", 0.2984, 0.0349, 0.9369], ["O", 0.6846, 0.8971, 0.6921], ["O", 0.2834, 0.4146, 0.8466], ["O", 0.2659, 0.3043, 0.2685]]}, "structure_after_r2scan": {"lattice_angstrom": [[11.51, -0.317, 0.253], [-0.317, 11.933, -0.112], [0.253, -0.112, 12.312]], "sites_fractional": [["O", 0.8542, 0.0087, 0.0452], ["O", 0.1853, 0.2873, 0.4757], ["O", 0.8483, 0.6486, 0.2159], ["O", 0.4799, 0.5306, 0.1586], ["Si", 0.4778, 0.1116, 0.4954], ["Si", 0.695, 0.8608, 0.564], ["Si", 0.709, 0.6393, 0.2358], ["Si", 0.5578, 0.6046, 0.8293], ["O", 0.2832, 0.4686, 0.012], ["O", 0.9777, 0.0349, 0.4777], ["O", 0.4973, 0.0775, 0.6143], ["Si", 0.1623, 0.8561, 0.6724], ["O", 0.4069, 0.2318, 0.4801], ["O", 0.0378, 0.3046, 0.31], ["O", 0.5154, 0.8966, 0.8369], ["Sr", 0.2618, 0.6759, 0.1922], ["Si", 0.5257, 0.6392, 0.078], ["O", 0.9011, 0.2768, 0.1049], ["O", 0.0212, 0.8, 0.6996], ["Si", 0.819, 0.9969, 0.9207], ["O", 0.7339, 0.8866, 0.896], ["Si", 0.2974, 0.2819, 0.7818], ["O", 0.5867, 0.3983, 0.5438], ["Si", 0.9862, 0.6368, 0.245], ["O", 0.2269, 0.8523, 0.0758], ["O", 0.1712, 0.4814, 0.3811], ["Si", 0.2024, 0.4792, 0.9096], ["O", 0.6176, 0.4901, 0.7841], ["O", 0.9061, 0.9426, 0.2982], ["O", 0.8157, 0.1287, 0.3665], ["O", 0.1488, 0.925, 0.7935], ["O", 0.2692, 0.2538, 0.6546], ["O", 0.2681, 0.7769, 0.6744], ["Si", 0.7214, 0.427, 0.5046], ["O", 0.0592, 0.7503, 0.2237], ["O", 0.7568, 0.7375, 0.5517], ["O", 0.7308, 0.3055, 0.7577], ["O", 0.6866, 0.3703, 0.9539], ["O", 0.8426, 0.4976, 0.8248], ["Si", 0.3072, 0.3021, 0.5368], ["Sr", 0.9697, 0.584, 0.9593], ["Sr", 0.4007, 0.1795, 0.276], ["O", 0.6477, 0.7112, 0.7959], ["Sr", 0.9786, 0.1237, 0.2009], ["O", 0.6469, 0.6866, 0.1328], ["O", 0.9347, 0.9774, 0.8334], ["O", 0.7479, 0.3323, 0.4081], ["O", 0.5777, 0.8028, 0.5113], ["Sr", 0.7067, 0.2008, 0.0627], ["O", 0.7587, 0.9528, 0.4852], ["Sr", 0.3311, 0.7956, 0.8967], ["Si", 0.7225, 0.421, 0.8369], ["Sr", 0.8923, 0.6137, 0.6507], ["O", 0.9467, 0.2528, 0.6931], ["O", 0.0779, 0.4118, 0.9385], ["O", 0.0841, 0.115, 0.0104], ["O", 0.1932, 0.1993, 0.8407], ["Sr", 0.3672, 0.8421, 0.4745], ["Si", 0.2648, 0.932, 0.1773], ["O", 0.4089, 0.0297, 0.4145], ["Sr", 0.0807, 0.1175, 0.6176], ["Si", 0.1607, 0.3463, 0.3573], ["O", 0.7325, 0.5546, 0.4695], ["Si", 0.6474, 0.6751, 0.4762], ["O", 0.378, 0.0221, 0.1368], ["O", 0.029, 0.5368, 0.1638], ["O", 0.7613, 0.1977, 0.5719], ["Sr", 0.8744, 0.4017, 0.2489], ["O", 0.4258, 0.7216, 0.069], ["O", 0.3007, 0.2017, 0.0371], ["O", 0.5458, 0.32, 0.1807], ["Si", 0.6379, 0.8479, 0.8079], ["Si", 0.49, 0.4691, 0.4857], ["O", 0.598, 0.1562, 0.4239], ["O", 0.9888, 0.5996, 0.373], ["Si", 0.7288, 0.1984, 0.4451], ["O", 0.6605, 0.6987, 0.345], ["O", 0.6789, 0.5017, 0.2404], ["O", 0.1756, 0.6028, 0.8704], ["Si", 0.5459, 0.4427, 0.2334], ["Si", 0.2081, 0.13, 0.9524], ["Sr", 0.5714, 0.1118, 0.7881], ["Si", 0.8241, 0.2875, 0.6573], ["Si", 0.3913, 0.0924, 0.0248], ["Si", 0.0147, 0.8688, 0.8213], ["O", 0.4877, 0.4421, 0.3566], ["O", 0.3007, 0.859, 0.2782], ["O", 0.8205, 0.4097, 0.5922], ["Sr", 0.0117, 0.8878, 0.0949], ["Si", 0.1121, 0.5898, 0.4423], ["O", 0.1718, 0.9346, 0.569], ["O", 0.1573, 0.0086, 0.2178], ["Sr", 0.9538, 0.2444, 0.9005], ["O", 0.7666, 0.1128, 0.8857], ["O", 0.9933, 0.7862, 0.9202], ["O", 0.0778, 0.5699, 0.568], ["O", 0.5626, 0.582, 0.9618], ["Si", 0.8667, 0.0063, 0.4076], ["Sr", 0.2654, 0.5814, 0.6789], ["O", 0.1996, 0.6967, 0.4187], ["O", 0.3617, 0.4329, 0.5424], ["O", 0.5204, 0.6015, 0.5071], ["Sr", 0.1368, 0.3525, 0.1155], ["O", 0.5182, 0.1386, 0.9953], ["O", 0.4303, 0.6229, 0.7951], ["Sr", 0.0984, 0.8857, 0.3801], ["Sr", 0.4698, 0.3701, 0.9853], ["O", 0.4225, 0.26, 0.8184], ["O", 0.3056, 0.0327, 0.9328], ["O", 0.6882, 0.902, 0.689], ["O", 0.2616, 0.4113, 0.8013], ["O", 0.2618, 0.3161, 0.2703]]}, "run_times": ["r²SCAN and HSE06 on the channel's crystal in our DFT code (4 atoms): 11 s on 16 vCPUs (Intel Xeon).", "melt, quench and vibrations of the glass with PET-MAD, 6 runs (112 atoms): 1,061 to 1,990 s each on 4 vCPUs (AMD EPYC, Intel Xeon).", "r²SCAN relaxation of the glass in our DFT code, 6 runs (112 atoms): 178 to 519 s each on 16 vCPUs (AMD EPYC, Intel Xeon).", "levels of the glass in our DFT code, once with HSE06 and twice with dielectric-dependent PBE0, 6 runs (112 atoms): 252 to 807 s each on 16 vCPUs (AMD EPYC).", "melt and quench of the insulator on the channel with PET-MAD, 10 runs (294 atoms): 1,393 to 2,003 s each on 16 vCPUs (AMD EPYC).", "r²SCAN relaxation of the stack in our DFT code, 10 runs (384 atoms): 543 to 762 s each on 16 vCPUs (AMD EPYC, Intel Xeon)."]}